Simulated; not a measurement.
{"material": "amorphous Ca₆₈Ti₂₀Mg₁₂", "nominal_atomic_percent": {"Ca": 68.0, "Mg": 12.0, "Ti": 20.0}, "how_its_cells_were_made": "The learned potential PET-MAD-S 1.6 cooled 6 melts of about 100 atoms (starting temperature 1400 to 1800 K) at 16 to 19 K/ps, with its pressure corrected to DFT's, to 45% of their starting temperature, and then to 300 K in a few ps. VASP, in r²SCAN at one k-point, without spin, then relaxed each glass's atoms and volume at 0 K. So fast a quench leaves more disorder than a real glass has, and the composition may really crystallise or unmix.", "caution": "Some of these results are doubtful; see the notes after them.", "cell": "Number 6 of 6. One cell's values scatter about the glass's.", "atoms_in_the_cell": {"Ca": 68, "Mg": 12, "Ti": 20}, "structure": {"method": "A learned potential's quench, relaxed in r²SCAN by VASP.", "cubic_cell_side_angstrom": 15.299, "positions_angstrom": {"Ca": [[13.24, 12.77, 8.51], [0.39, 13.11, 4.08], [2.01, 1.43, 12.91], [2.77, 4.73, 11.31], [6.75, 1.11, 7.43], [0.63, 7.54, 6.26], [1.01, 14.46, 9.41], [8.57, 3.89, 9.16], [9.43, 14.09, 2.87], [12.34, 5.46, 0.3], [10.24, 2.31, 1.13], [13.54, 11.61, 14.36], [0.95, 4.42, 4.2], [1.38, 1.3, 2.53], [11.19, 2.54, 12.61], [11.82, 1.15, 8.91], [2.29, 12.59, 12.18], [9.77, 11.13, 15.1], [1.74, 4.3, 7.82], [5.97, 6.81, 11.21], [6.54, 7.75, 7.18], [4.24, 14.32, 2.38], [6.93, 1.48, 3.09], [4.41, 2.59, 0.44], [10.25, 14.52, 14.25], [10.31, 6.65, 6.69], [11.93, 5.19, 10.16], [10.53, 5.18, 3.48], [6.74, 13.13, 5.23], [3.67, 1.57, 9.42], [9.45, 13.75, 7.87], [5.23, 13.48, 9.64], [9.21, 7.56, 10.09], [7.14, 5.03, 1.48], [5.98, 2.98, 12.0], [0.01, 1.1, 6.44], [10.74, 11.83, 11.32], [9.98, 2.04, 5.62], [15.15, 6.93, 9.74], [12.28, 14.32, 5.32], [14.22, 2.19, 14.91], [1.67, 5.25, 0.53], [12.23, 9.12, 8.82], [1.51, 11.08, 7.47], [14.28, 7.35, 2.97], [8.38, 0.17, 11.09], [8.74, 5.31, 13.3], [2.34, 7.93, 12.93], [5.02, 10.3, 12.31], [14.86, 2.65, 10.29], [3.85, 2.39, 5.37], [14.96, 10.4, 11.17], [1.2, 13.84, 0.03], [13.69, 14.62, 12.15], [13.17, 2.48, 3.43], [13.13, 14.6, 1.48], [13.57, 10.27, 5.51], [9.6, 10.45, 6.08], [7.62, 10.69, 9.49], [9.4, 7.78, 0.73], [14.61, 5.33, 12.86], [3.35, 8.04, 8.91], [3.34, 14.24, 6.36], [6.96, 4.57, 5.38], [13.29, 4.41, 6.76], [11.85, 8.24, 12.75], [5.1, 14.69, 13.39], [11.99, 11.52, 2.71]], "Mg": [[8.57, 10.63, 2.84], [8.28, 7.68, 4.12], [12.41, 8.95, 0.86], [4.76, 5.51, 14.06], [8.34, 9.32, 12.71], [7.56, 12.46, 12.76], [7.6, 1.43, 14.64], [4.97, 10.94, 7.23], [5.13, 4.62, 8.44], [7.1, 13.57, 0.52], [11.12, 8.49, 3.64], [14.85, 8.33, 14.68]], "Ti": [[3.78, 11.46, 4.45], [15.07, 10.48, 1.74], [3.63, 8.81, 5.35], [3.65, 5.89, 5.64], [6.06, 9.91, 4.52], [1.5, 9.95, 3.93], [4.08, 9.49, 2.69], [1.63, 10.6, 14.81], [5.85, 11.51, 2.36], [2.25, 11.44, 1.96], [6.51, 8.69, 1.79], [6.5, 10.6, 15.15], [4.14, 11.88, 15.3], [1.67, 8.67, 1.45], [6.46, 7.9, 14.51], [4.57, 6.84, 1.38], [4.1, 4.79, 3.2], [5.3, 7.12, 3.94], [2.67, 7.07, 3.4], [4.19, 9.14, 15.26]]}}, "density": {"method": "The volume that VASP's r²SCAN gave after the learned potential's quench.", "known_error": "Against 31 measured amorphous metals it was 3% high on average, and its root-mean-square error in a change was 9%.", "g_per_cm3": 1.84}, "resistivity": {"method": "Calculated by the Kubo–Greenwood formula, in r²SCAN without spin, by our plane-wave PAW DFT code, at 500 eV on a shifted 3×3×3 mesh. The formula's delta function is broadened to a half-width of 0.1 eV at 1/e of its height. The conductivity is averaged over the axes. The structure is VASP's relaxed one, with no thermal motion, so the temperature enters only by the Fermi function. Spin–orbit coupling, localisation beyond the cell, and a real sample's impurities, voids and surfaces are left out.", "known_error": "It narrowly missed our bar on 93 measured amorphous metals with under 40% of Mn, Fe and Co. It was about 10% low on average, and the root-mean-square error of the logarithm was 26% (32% among films), against 53% for one constant. By a split made afterwards, the 71 that are based on transition metals give 21% against 28%, with 83% of clearly different pairs in the right order, where our bar is 85%. All ten that measure over 300 µΩ cm came out at 0.4 to 0.7 of that. Only one of the 93 held nitrogen, and none was a boride or phosphide of an early transition metal.", "at_300_k_microohm_cm": 105.0, "at_other_broadenings_microohm_cm": {"0.05 eV": 110.0, "0.2 eV": 111.0, "0.4 eV": 147.0}, "notes_on_the_results": {"cautions": ["Among the checked alloys that were calculated at 100 to 200 µΩ cm, one constant did as well as this method (22%), so a small difference from another such alloy may not be real."]}}, "density_of_states": {"method": "Our sums over the same levels, in r²SCAN without spin, by our plane-wave PAW DFT code, each broadened by exp(−x²/s²) with s = 0.15 eV, and counting both spins.", "known_error": "It wasn't checked against measurements. A measured Sommerfeld coefficient is larger than the bare one, by the electrons' coupling to vibrations and spins.", "at_the_fermi_level_per_ev_and_atom": 1.2}, "notes_on_the_results": {"caution": ["Some or all of this alloy's cells have partly unmixed, into domains about as wide as a cell. So the values can depend on the cell's size, and needn't be a uniform glass's."]}, "run_times": ["r²SCAN ground state and Kubo–Greenwood sums in our DFT code (100 atoms): 679 s on 16 vCPUs (AMD EPYC)."]}